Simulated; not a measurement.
{"material": "Na on CdTe(001)", "family": "semiconductors under one contact", "design": {"semiconductor": "CdTe", "face": "(001)", "contact": "Na"}, "name": "Na on CdTe(001)", "semiconductor": "CdTe", "semiconductor_face": "(001)", "contact": "Na", "contact_structure": "bcc", "contact_space_group": "Im-3m", "spin": "none, so any magnetic order is left out", "terminating_element": null, "segregated_element": null, "method": "Periodic cells of alternating semiconductor and contact, each with two interfaces and its own orientation of the contact, which takes the strain. The learned potential PET-MAD chose each cell's endings and arrangement. Our DFT code then relaxed all but the semiconductor's middle in r²SCAN (PAW, 480 eV). A barrier joins r²SCAN's Fermi level to the bulk's HSE06 band edges through the electrostatic potential in that middle, with spin–orbit coupling in the valence edge. It and the interface energy are means of the cell's two interfaces. The interface energy is against the bulk semiconductor and the strained contact, whose strain energy is the learned potential's, at the chemical potentials given, which are in the middle of any range that is left free, and against the pure element for any added atoms. That with no reservoir has each cell at the potentials that favour it least, of those that the two crystals allow. A relaxation has settled once its forces are under 0.12 eV/Å and the next step promises under 0.03 eV, or once they are under 0.35 eV/Å and two steps have gained under 0.03 eV.", "check_against_measurements": {"summary": "The calculated electron barriers were compared with 84 published values, for cleanly laid metals and a few silicides on 16 semiconductors, and their difference between two semiconductors under one contact was 0.42 eV off (root mean square), or 0.38 eV without two partly finished cases. Diamond, SiC, GaN and ZnO were then set aside, as their barriers had been 0.6 to 1.2 eV off in separate checks of changing the contact, and on the other eleven it was 0.30 eV off, against 0.58 eV for predicting none, with barriers that were 0.16 eV too low on average, and nearly 0.4 eV on ZnS, ZnTe and CdTe. The difference between two contacts on one III–V crystal was worse than predicting none, and so was that between two nitrides or other such compounds on Si or Ge. On Ge, counting a later comparison, six of the seven contacts that were calculated under 0.35 eV measure 0.49 to 0.60. The ordered alloys, InAs, GaSb, AlSb, AlP, BP, BAs, BeTe, CdSe, the polar faces of CdS, compound contacts on any of these but Si and Ge, hole barriers, interface energies and the effect of changing the face are unchecked.", "properties": {"electron barrier": {"bar": "missed, with an error in a change of 0.42 eV, against a bar of 0.40 and 1.50 for predicting no change, once two partly finished cases are counted", "least_change_taken_as_resolved": "0.45 eV"}}, "failed": {"a barrier's change between two contacts on one III–V crystal": "an error in a change of 0.22 eV, against a bar of 0.40 and 0.17 for predicting no change", "a barrier's change between two nitrides or other such compounds on Si or Ge": "an error in a change of 0.36 eV, against a bar of 0.40 and 0.26 for predicting no change"}}, "notes": ["every interface is clean and at 0 K; the search lets the outer 3 to 4 Å of each crystal mix, which for a reactive metal can take up most or all of the contact, as that may be only 11 Å thick", "the search is short and can miss the lowest arrangement, and the barriers have no image lowering or band bending", "the k-mesh is shifted to leave out the zone's centre, so states at a band's very edge aren't sampled; a negative barrier means that the Fermi level lies in the band, and its size is rough", "VASP supplied the band edges' small steps from the k-mesh to the true extrema, and the spin–orbit shift"], "caution": "Some of these results are doubtful; see the notes after them.", "electron_barrier_eV": -0.47, "hole_barrier_eV": 1.71, "hse06_band_gap_eV": 1.24, "interface_energy_J_per_m2": -2.5, "interface_energy_with_no_reservoir_J_per_m2": -2.07, "values_are": "means over the cells", "cells_without_a_result": 0, "barrier_standard_error_eV": 0.1, "barrier_standard_error_is": "from the 0.14 eV by which such a contact's cells usually scatter", "chemical_potentials_against_the_elements_eV": {"Cd": -0.57, "Te": -0.57, "Na": 0.0}, "cells": [{"contact_face": "(100)", "contact_strains_percent": [-1.7, -1.7], "area_angstrom2": 86.1, "formula": "Cd27Na32Te35", "electron_barrier_eV": -0.41, "hole_barrier_eV": 1.66, "interface_energy_J_per_m2": -2.54, "rough_electron_barriers_at_the_semiconductors_upper_and_lower_faces_from_the_field_in_its_middle_eV": [-0.54, -0.29], "depth_of_the_deepest_atom_whose_bonding_differs_from_the_bulks_angstrom": 4.9, "k_mesh": [4, 4, 1], "largest_force_eV_per_angstrom": 0.064, "relaxation_settled": true, "thickest_mixed_layer_angstrom": 8.0, "contact_atoms": 32, "contact_atoms_over_3.6_angstrom_from_the_semiconductors": 0, "structure_from_the_learned_potential": {"lattice_angstrom": [[9.278, 0.0, 0.0], [0.0, 9.278, 0.0], [-5.238, 1.915, 36.697]], "species": ["Te", "Te", "Te", "Cd", "Na", "Na", "Na", "Na", "Te", "Te", "Te", "Na", "Na", "Cd", "Cd", "Cd", "Na", "Na", "Na", "Te", "Te", "Te", "Te", "Cd", "Cd", "Cd", "Cd", "Te", "Te", "Te", "Te", "Cd", "Cd", "Cd", "Cd", "Te", "Te", "Te", "Te", "Cd", "Cd", "Cd", "Cd", "Te", "Te", "Te", "Te", "Cd", "Cd", "Cd", "Cd", "Te", "Te", "Te", "Te", "Cd", "Cd", "Cd", "Cd", "Te", "Te", "Te", "Na", "Te", "Na", "Na", "Na", "Cd", "Na", "Na", "Na", "Cd", "Na", "Te", "Cd", "Te", "Te", "Te", "Na", "Na", "Na", "Na", "Na", "Te", "Na", "Na", "Na", "Na", "Na", "Na", "Na", "Na", "Na", "Na"], "cartesian_positions_angstrom": [[0.945, 7.616, -16.827], [0.655, 3.042, -16.134], [5.413, 0.822, -15.268], [4.796, 5.868, -13.956], [2.936, 8.27, -14.537], [2.65, 2.18, -13.882], [9.328, 2.859, -11.524], [6.782, 8.396, -12.629], [2.555, 4.622, -12.083], [0.754, -0.042, -12.327], [7.212, 4.984, -12.376], [5.072, 2.975, -11.364], [0.341, 6.472, -11.15], [3.95, 7.548, -11.642], [5.583, 9.094, -9.766], [8.262, 0.06, -9.789], [2.277, 0.046, -9.183], [2.431, 4.601, -8.948], [7.05, 4.803, -9.087], [4.588, 2.241, -8.348], [0.064, 7.012, -8.22], [-0.011, 2.429, -8.358], [4.647, 6.791, -8.242], [6.933, 2.283, -6.571], [6.963, 6.995, -6.514], [2.284, 2.307, -6.515], [2.382, 6.973, -6.482], [6.959, 4.639, -4.92], [6.959, 9.278, -4.92], [2.32, 4.639, -4.92], [2.32, 9.278, -4.92], [0.0, 0.0, -3.28], [0.0, 4.639, -3.28], [4.639, 0.0, -3.28], [4.639, 4.639, -3.28], [0.0, 2.32, -1.64], [0.0, 6.959, -1.64], [4.639, 2.32, -1.64], [4.639, 6.959, -1.64], [2.32, 6.959, 0.0], [2.32, 2.32, 0.0], [6.959, 6.959, 0.0], [6.959, 2.32, 0.0], [2.32, 9.278, 1.64], [2.32, 4.639, 1.64], [6.959, 9.278, 1.64], [6.959, 4.639, 1.64], [4.639, 4.639, 3.28], [4.639, 0.0, 3.28], [9.278, 4.639, 3.28], [9.278, 0.0, 3.28], [4.639, 6.959, 4.92], [4.639, 2.32, 4.92], [9.278, 6.959, 4.92], [9.278, 2.32, 4.92], [6.95, 2.208, 6.523], [6.982, 7.003, 6.512], [2.329, 2.406, 6.537], [2.314, 6.992, 6.51], [6.935, 9.234, 8.41], [6.888, 4.606, 8.222], [2.303, 0.044, 8.254], [4.675, 6.882, 8.73], [2.247, 4.711, 8.356], [9.25, 2.333, 8.897], [4.587, 2.306, 8.986], [0.097, 7.108, 8.885], [7.77, 5.147, 11.032], [0.893, 2.085, 12.921], [7.251, 8.519, 11.532], [3.037, 4.978, 11.383], [0.559, 6.8, 12.146], [3.061, 8.81, 11.161], [4.046, 2.216, 12.101], [7.016, 2.509, 11.754], [4.89, 7.049, 12.91], [-0.539, 8.927, 14.851], [1.122, 4.819, 14.594], [-0.233, 2.513, 15.953], [5.725, 0.698, 14.178], [2.334, 7.706, 14.474], [7.364, 5.696, 14.337], [4.108, 4.324, 14.404], [6.167, 3.172, 16.29], [0.214, 6.672, 16.997], [4.019, 2.888, 18.427], [0.752, -0.074, 20.154], [-2.522, 9.564, 17.274], [3.561, 7.082, 18.703], [-2.239, 7.06, 20.199], [4.418, 7.468, 22.396], [1.533, 5.481, 21.469], [-2.168, 3.257, 19.318], [3.425, 2.394, 21.666]]}, "structure_relaxed_in_r2scan": {"lattice_angstrom": [[9.278, 0.0, 0.0], [0.0, 9.278, 0.0], [-5.25, 1.951, 36.789]], "species": ["Te", "Te", "Te", "Cd", "Na", "Na", "Na", "Na", "Te", "Te", "Te", "Na", "Na", "Cd", "Cd", "Cd", "Na", "Na", "Na", "Te", "Te", "Te", "Te", "Cd", "Cd", "Cd", "Cd", "Te", "Te", "Te", "Te", "Cd", "Cd", "Cd", "Cd", "Te", "Te", "Te", "Te", "Cd", "Cd", "Cd", "Cd", "Te", "Te", "Te", "Te", "Cd", "Cd", "Cd", "Cd", "Te", "Te", "Te", "Te", "Cd", "Cd", "Cd", "Cd", "Te", "Te", "Te", "Na", "Te", "Na", "Na", "Na", "Cd", "Na", "Na", "Na", "Cd", "Na", "Te", "Cd", "Te", "Te", "Te", "Na", "Na", "Na", "Na", "Na", "Te", "Na", "Na", "Na", "Na", "Na", "Na", "Na", "Na", "Na", "Na"], "cartesian_positions_angstrom": [[0.79, 7.523, -16.954], [0.64, 2.981, -16.257], [5.394, 0.778, -15.35], [4.516, 5.896, -13.828], [2.91, 8.223, -14.941], [2.632, 2.121, -13.973], [9.263, 2.722, -11.573], [6.774, 8.181, -12.668], [2.503, 4.409, -12.042], [0.762, -0.181, -12.431], [7.167, 4.911, -12.376], [5.047, 2.778, -11.478], [0.342, 6.368, -11.162], [3.775, 8.075, -12.065], [5.287, 9.188, -9.986], [8.049, 0.023, -9.721], [2.164, 0.134, -9.37], [2.576, 4.631, -8.999], [6.958, 4.797, -9.15], [4.669, 2.327, -8.26], [0.082, 6.993, -8.205], [0.027, 2.415, -8.322], [4.7, 6.89, -8.214], [6.986, 2.291, -6.587], [6.986, 6.99, -6.541], [2.337, 2.31, -6.556], [2.423, 6.978, -6.525], [6.959, 4.639, -4.92], [6.959, 9.278, -4.92], [2.32, 4.639, -4.92], [2.32, 9.278, -4.92], [0.0, 0.0, -3.28], [0.0, 4.639, -3.28], [4.639, 0.0, -3.28], [4.639, 4.639, -3.28], [0.0, 2.32, -1.64], [0.0, 6.959, -1.64], [4.639, 2.32, -1.64], [4.639, 6.959, -1.64], [2.32, 6.959, 0.0], [2.32, 2.32, 0.0], [6.959, 6.959, 0.0], [6.959, 2.32, 0.0], [2.32, 9.278, 1.64], [2.32, 4.639, 1.64], [6.959, 9.278, 1.64], [6.959, 4.639, 1.64], [4.639, 4.639, 3.28], [4.639, 0.0, 3.28], [9.278, 4.639, 3.28], [9.278, 0.0, 3.28], [4.639, 6.959, 4.92], [4.639, 2.32, 4.92], [9.278, 6.959, 4.92], [9.278, 2.32, 4.92], [6.949, 2.249, 6.559], [6.971, 6.954, 6.544], [2.326, 2.361, 6.557], [2.32, 6.96, 6.544], [6.947, 9.221, 8.347], [6.959, 4.615, 8.271], [2.32, 0.01, 8.245], [4.73, 6.841, 8.922], [2.298, 4.671, 8.329], [9.242, 2.291, 8.998], [4.608, 2.32, 9.038], [0.082, 7.037, 8.977], [7.548, 5.369, 11.275], [0.901, 2.044, 12.91], [7.201, 8.696, 11.512], [2.833, 4.978, 11.484], [0.477, 7.003, 12.232], [2.976, 8.815, 11.228], [4.068, 2.22, 12.074], [7.127, 2.591, 11.682], [4.911, 6.971, 12.758], [-0.578, 8.906, 14.685], [1.092, 4.805, 14.513], [-0.182, 2.46, 15.939], [5.747, 0.738, 14.178], [2.449, 7.667, 14.598], [7.339, 5.702, 14.451], [4.132, 4.275, 14.406], [6.234, 3.185, 16.342], [0.289, 6.784, 16.99], [3.971, 2.838, 18.32], [0.768, -0.153, 20.233], [-2.502, 9.513, 17.38], [3.56, 7.015, 18.582], [-2.229, 7.022, 20.241], [4.46, 7.394, 22.479], [1.368, 5.551, 21.522], [-2.101, 3.453, 19.303], [3.39, 2.393, 21.648]]}}, {"contact_face": "(310)", "contact_strains_percent": [3.6, -1.7], "area_angstrom2": 86.1, "formula": "Cd26Na30Te34", "electron_barrier_eV": -0.53, "hole_barrier_eV": 1.77, "interface_energy_J_per_m2": -2.45, "rough_electron_barriers_at_the_semiconductors_upper_and_lower_faces_from_the_field_in_its_middle_eV": [-0.66, -0.4], "depth_of_the_deepest_atom_whose_bonding_differs_from_the_bulks_angstrom": 4.9, "k_mesh": [4, 4, 1], "largest_force_eV_per_angstrom": 0.048, "relaxation_settled": true, "thickest_mixed_layer_angstrom": 8.3, "contact_atoms": 30, "contact_atoms_over_3.6_angstrom_from_the_semiconductors": 0, "structure_from_the_learned_potential": {"lattice_angstrom": [[9.278, 0.0, 0.0], [0.0, 9.278, 0.0], [2.945, -3.67, 35.138]], "species": ["Te", "Te", "Te", "Na", "Na", "Te", "Na", "Na", "Te", "Na", "Na", "Cd", "Cd", "Cd", "Na", "Na", "Na", "Te", "Te", "Te", "Te", "Cd", "Cd", "Cd", "Cd", "Te", "Te", "Te", "Te", "Cd", "Cd", "Cd", "Cd", "Te", "Te", "Te", "Te", "Cd", "Cd", "Cd", "Cd", "Te", "Te", "Te", "Te", "Cd", "Cd", "Cd", "Cd", "Te", "Te", "Te", "Te", "Cd", "Cd", "Cd", "Cd", "Te", "Te", "Te", "Te", "Na", "Na", "Na", "Na", "Cd", "Cd", "Na", "Na", "Cd", "Te", "Te", "Na", "Te", "Na", "Na", "Na", "Na", "Na", "Te", "Na", "Na", "Na", "Te", "Na", "Na", "Na", "Na", "Na", "Na"], "cartesian_positions_angstrom": [[9.153, 3.623, -16.586], [1.638, 7.99, -14.112], [4.671, 4.208, -14.279], [9.001, 1.458, -11.376], [2.197, 5.158, -12.613], [6.564, 9.033, -12.718], [3.586, 8.858, -11.804], [5.726, 6.11, -11.933], [8.297, 4.398, -11.969], [9.042, 7.414, -11.564], [5.572, 2.645, -11.627], [2.566, 2.374, -10.953], [0.905, 4.545, -9.663], [3.641, 4.742, -9.675], [6.807, 9.238, -9.083], [7.002, 4.62, -8.799], [2.241, 9.291, -8.662], [4.641, 7.083, -8.382], [4.706, 2.285, -8.312], [9.209, 7.013, -8.373], [9.189, 2.157, -8.263], [6.92, 2.304, -6.454], [6.912, 6.976, -6.49], [2.314, 2.374, -6.529], [2.258, 6.902, -6.534], [6.959, 4.639, -4.92], [6.959, 9.278, -4.92], [2.32, 4.639, -4.92], [2.32, 9.278, -4.92], [0.0, 0.0, -3.28], [0.0, 4.639, -3.28], [4.639, 0.0, -3.28], [4.639, 4.639, -3.28], [0.0, 2.32, -1.64], [0.0, 6.959, -1.64], [4.639, 2.32, -1.64], [4.639, 6.959, -1.64], [2.32, 6.959, 0.0], [2.32, 2.32, 0.0], [6.959, 6.959, 0.0], [6.959, 2.32, 0.0], [2.32, 9.278, 1.64], [2.32, 4.639, 1.64], [6.959, 9.278, 1.64], [6.959, 4.639, 1.64], [4.639, 4.639, 3.28], [4.639, 0.0, 3.28], [9.278, 4.639, 3.28], [9.278, 0.0, 3.28], [4.639, 6.959, 4.92], [4.639, 2.32, 4.92], [9.278, 6.959, 4.92], [9.278, 2.32, 4.92], [6.988, 2.325, 6.551], [6.986, 6.915, 6.5], [2.305, 2.342, 6.51], [2.306, 7.008, 6.512], [2.144, 4.676, 8.253], [2.328, 9.305, 8.35], [6.994, -0.008, 8.346], [6.889, 4.632, 8.364], [-0.025, 7.027, 8.85], [4.744, 7.062, 8.569], [0.013, 2.284, 9.191], [4.626, 2.28, 8.811], [3.831, 4.989, 10.68], [2.679, 7.659, 10.864], [0.954, 5.316, 12.243], [6.757, 9.18, 11.487], [3.07, 2.63, 12.028], [-0.32, 2.401, 12.393], [4.047, 0.346, 13.533], [4.596, 6.608, 13.24], [7.873, 6.949, 13.61], [0.917, 8.998, 12.947], [6.893, 4.549, 11.517], [4.1, 2.235, 16.008], [7.096, 10.194, 14.534], [0.086, 4.138, 15.11], [3.098, 5.052, 15.582], [2.696, 7.975, 15.876], [6.199, 5.47, 15.818], [-0.19, 0.795, 18.154], [7.234, 2.871, 16.988], [3.278, 5.81, 18.516], [5.389, 1.621, 19.057], [0.959, 8.054, 20.76], [2.108, 2.345, 20.51], [5.383, 7.53, 20.95], [7.589, 3.847, 20.025]]}, "structure_relaxed_in_r2scan": {"lattice_angstrom": [[9.278, 0.0, 0.0], [0.0, 9.278, 0.0], [2.671, -3.694, 35.521]], "species": ["Te", "Te", "Te", "Na", "Na", "Te", "Na", "Na", "Te", "Na", "Na", "Cd", "Cd", "Cd", "Na", "Na", "Na", "Te", "Te", "Te", "Te", "Cd", "Cd", "Cd", "Cd", "Te", "Te", "Te", "Te", "Cd", "Cd", "Cd", "Cd", "Te", "Te", "Te", "Te", "Cd", "Cd", "Cd", "Cd", "Te", "Te", "Te", "Te", "Cd", "Cd", "Cd", "Cd", "Te", "Te", "Te", "Te", "Cd", "Cd", "Cd", "Cd", "Te", "Te", "Te", "Te", "Na", "Na", "Na", "Na", "Cd", "Cd", "Na", "Na", "Cd", "Te", "Te", "Na", "Te", "Na", "Na", "Na", "Na", "Na", "Te", "Na", "Na", "Na", "Te", "Na", "Na", "Na", "Na", "Na", "Na"], "cartesian_positions_angstrom": [[9.321, 3.49, -16.877], [1.826, 7.962, -14.574], [4.845, 4.097, -14.773], [9.117, 1.536, -11.357], [2.445, 5.156, -12.889], [6.709, 9.109, -12.642], [3.654, 8.65, -11.855], [5.975, 6.032, -12.413], [8.579, 4.406, -12.246], [9.27, 7.407, -11.674], [5.667, 2.788, -11.961], [2.766, 2.457, -10.998], [1.228, 4.635, -9.658], [4.007, 4.989, -10.284], [6.633, 9.237, -9.182], [7.044, 4.647, -9.084], [2.226, 9.282, -8.717], [4.558, 7.064, -8.238], [4.627, 2.348, -8.297], [9.176, 7.033, -8.35], [9.175, 2.247, -8.243], [6.88, 2.303, -6.518], [6.878, 6.966, -6.548], [2.316, 2.373, -6.576], [2.24, 6.905, -6.572], [6.959, 4.639, -4.92], [6.959, 9.278, -4.92], [2.32, 4.639, -4.92], [2.32, 9.278, -4.92], [0.0, 0.0, -3.28], [0.0, 4.639, -3.28], [4.639, 0.0, -3.28], [4.639, 4.639, -3.28], [0.0, 2.32, -1.64], [0.0, 6.959, -1.64], [4.639, 2.32, -1.64], [4.639, 6.959, -1.64], [2.32, 6.959, 0.0], [2.32, 2.32, 0.0], [6.959, 6.959, 0.0], [6.959, 2.32, 0.0], [2.32, 9.278, 1.64], [2.32, 4.639, 1.64], [6.959, 9.278, 1.64], [6.959, 4.639, 1.64], [4.639, 4.639, 3.28], [4.639, 0.0, 3.28], [9.278, 4.639, 3.28], [9.278, 0.0, 3.28], [4.639, 6.959, 4.92], [4.639, 2.32, 4.92], [9.278, 6.959, 4.92], [9.278, 2.32, 4.92], [6.991, 2.36, 6.574], [6.983, 6.935, 6.534], [2.306, 2.324, 6.532], [2.31, 6.995, 6.532], [2.238, 4.666, 8.234], [2.323, 9.288, 8.324], [7.01, 0.018, 8.342], [6.926, 4.645, 8.341], [-0.037, 6.997, 8.915], [4.745, 7.132, 8.67], [0.06, 2.321, 9.308], [4.598, 2.288, 8.893], [3.889, 5.04, 10.748], [2.399, 7.526, 10.916], [1.058, 5.33, 12.59], [6.721, 9.245, 11.497], [2.973, 2.684, 11.972], [-0.418, 2.435, 12.435], [3.98, 0.409, 13.486], [4.631, 6.707, 13.195], [7.781, 6.992, 13.773], [0.803, 9.031, 12.934], [6.942, 4.685, 11.567], [4.059, 2.348, 15.908], [7.008, 10.116, 14.585], [-0.01, 4.055, 15.208], [2.968, 5.13, 15.438], [2.708, 8.091, 15.817], [6.08, 5.432, 15.875], [-0.278, 0.66, 18.106], [7.12, 2.812, 16.969], [3.16, 5.776, 18.511], [5.262, 1.522, 19.057], [0.914, 7.992, 20.976], [2.149, 2.21, 20.604], [5.353, 7.4, 21.171], [7.436, 3.75, 20.042]]}}], "notes_on_the_results": {"notes": ["in cells 1 and 2 the two interfaces together are rich in the semiconductor's anions, as the search could choose among a face's endings and add atoms; a real contact with fewer to draw on could have another barrier", "in cells 1 and 2 none of the contact's atoms is clear of the semiconductor's, so the Fermi level is the reacted layer's, which needn't be a metal", "at electron barriers under 0.12 eV the Fermi level is inside r²SCAN's own conduction band, whose electrons may hold the barrier up", "in all of its cells the two crystals have mixed, so the interface isn't abrupt: the barrier there is that of the mixed layer found, and not of the contact's own crystal and face, and the interface energy includes the heat of that reaction, as far as this thin cell and short search let it go", "the search could add or remove atoms at the chemical potentials given, as if from a reservoir, and the interface energy includes what that gained; had the two crystals been their only source, with pure elements left over, the same cells would give −2.07 J/m², or less if those elements reacted in turn", "in cells 1 and 2 the thin contact has sheared, changed its structure or lost its order, as most atoms in its middle have left its crystal's sites, and the interface energy includes what that gained", "the calculated gap is 0.2 to 0.4 eV narrower than the measured one"]}, "run_times": ["structure search with the learned potential PET-MAD, 5 runs (90 to 119 atoms): 528 to 730 s each on 16 vCPUs (AMD EPYC).", "r²SCAN relaxation in our DFT code, 2 runs (90 to 94 atoms): 159 to 189 s each on 16 vCPUs (AMD EPYC).", "r²SCAN single point in our DFT code (94 atoms): 630 s on 16 vCPUs (AMD EPYC).", "r²SCAN single point in our DFT code (90 atoms): 183 s on 16 vCPUs (AMD EPYC)."]}